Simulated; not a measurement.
{"formula": "Fe2Ni5Rh", "space_group": "Pbam", "property": "magnetic ground state among collinear orders", "method": {"name": "r²SCAN", "program": "dft", "known_error": "On metals of V to Ni other than oxides and halides in our tests, it told rightly whether a magnet has a net moment or is an antiferromagnet in 82 of 96, made strong magnets' net moments 14% too large on average, and gave moments to 13 of 22 that have no magnetic order. Its competing phases and elements may have used any of our builds. Put on one zero, their energies agreed within 0.13 meV per atom in nine of ten, but about one magnetic run in fifty ended in another state."}, "notes": ["The moments are spins alone, and a site's is that within a sphere whose radius is about 0.4 of its atom's shortest bond.", "A label such as Ni1 counts that element's sites, in the structure's order.", "Moments that are too large can reverse the polarisation's sign, as they do in iron.", "In our tests r²SCAN made most magnetic metals' net moments too large, a few by over half. A weak moment can be several times too large, and even a large one may not be real."], "caution": "Some of these results are doubtful; see the notes after them.", "structure": {"cell": {"a": 5.073, "b": 10.128, "c": 3.54}, "sites": [["Fe", "4g", 0.2473, 0.1279, 0], ["Ni", "2b", 0, 0, 0.5], ["Ni", "4g", 0.2405, 0.8716, 0], ["Ni", "4h", 0.0066, 0.2478, 0.5], ["Rh", "2d", 0, 0.5, 0.5]], "relaxed_in": "r²SCAN", "starting_structure": "a calculated one from the Alexandria database"}, "values": {"magnetic_order": "ferromagnetic", "kind_of_order_is_decided_in_this_method": true, "net_moment_μB_per_formula_unit": 10.66, "magnetisation_T": 1.37, "site_moments_μB": {"Fe": 3.21, "Ni1": 0.84, "Ni2": 0.83, "Ni3": 0.83, "Rh": 0.71}, "spin_polarisation_at_fermi_level_percent": -34, "list_of_orders": [{"order": "parallel spins", "energy_meV_per_magnetic_atom": 0}, {"order": "spins opposed in 1/4 of the Fe–Fe pairs at 3.54 Å, none at 3.61 Å and none at 3.65 Å", "energy_meV_per_magnetic_atom": 69}, {"order": "spins opposed in none of the Fe–Fe pairs at 3.54 Å, all at 3.61 Å and all at 3.65 Å", "energy_meV_per_magnetic_atom": 80}, {"order": "spins opposed in 1/4 of the Fe–Fe pairs at 3.54 Å, half at 3.61 Å and half at 3.65 Å", "energy_meV_per_magnetic_atom": 95}, {"order": "spins opposed in all of the Fe–Fe pairs at 3.54 Å, none at 3.61 Å and none at 3.65 Å", "energy_meV_per_magnetic_atom": 126}]}, "ground_state": {"method": "r²SCAN", "program": "dft", "energy_above_hull_meV_per_atom": 0}, "notes_on_the_results": {"notes": ["By their coarse meshes of k-points, the list's energies can be several meV off.", "The polarisation is averaged over about 0.1 eV, and is negative since it favours the minority spin.", "This is the lowest state found from 17 collinear starts. The list's distances and energies, per Fe or Ni atom, are from rougher runs with fewer k-points, on the structure relaxed from parallel spins. With the two compared states relaxed and with the full k-points, the best other state of short period (spins opposed in half of the pairs at 3.54 Å, none at 3.61 Å and none at 3.65 Å) lies 111 meV per Fe or Ni atom higher. An order that turns over less often, as with two layers up and two down, or unevenly, as with one spin in four, lies closer to parallel spins, at +69 meV per Fe or Ni atom in the rougher runs, but isn't counted as the best other state. At least one more order whose period is longer than the shortest in its direction lies closer too, and isn't counted either. The list leaves out further states, from +98 up.", "The ground state leaves out spin–orbit coupling, which is strong on Rh, and can change or remove the moments, and with them the order and any gap."]}}